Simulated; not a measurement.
{"formula": "BaIr", "space_group": "P6_3/mmc", "property": "Mössbauer parameters", "of": {"nucleus": "193Ir"}, "method": {"name": "r²SCAN+rVV10", "program": "dft", "known_error": "These runs use the DFT code's usual PAW data, as the ground state did."}, "notes": ["The hyperfine field rests on the calculated magnetic order, leaves out its orbital and dipolar parts, which can be as large, and isn't given as a value. It has hardly been tested at this nucleus, and may be several times off.", "Spin–orbit coupling is left out, which can move the gradients at and beside Ir. In our tests it moved some heavy elements' by next to nothing, and Bi's in Bi₂Se₃ by over half.", "The gradients are those of the magnetic state, whose order, uneven filling of the orbitals or slight distortion can give a site a gradient or an asymmetry that the structure's symmetry forbids.", "The remaining notes are on the crystal's structure and ground state.", "The magnetic orders were compared without spin–orbit coupling, which is strong on Ir, and can change which is lowest.", "r²SCAN+rVV10 can give a metal moments that are too large, or that the real one lacks, and can choose the wrong order."], "structure": {"cell": {"a": 4.372, "c": 17.178}, "sites": [["Ba", "4f", "1/3", "2/3", 0.6264], ["Ir", "2b", 0, 0, 0.25], ["Ir", "2c", "1/3", "2/3", 0.25]], "relaxed_in": "r²SCAN+rVV10", "starting_structure": "a calculated one from the Alexandria database"}, "values": {"sites": {"Ir1": {"isomer_shift_mm_per_s": 2.33, "quadrupole_splitting_mm_per_s": 3.37, "Vzz_1e21_V_per_m2": 21.8, "asymmetry": 0, "Vzz_axis": "along c", "contact_hyperfine_field_T": null}, "Ir2": {"isomer_shift_mm_per_s": 2.33, "quadrupole_splitting_mm_per_s": 3.37, "Vzz_1e21_V_per_m2": 21.8, "asymmetry": 0, "Vzz_axis": "along c", "contact_hyperfine_field_T": null}}, "mean_isomer_shift_mm_per_s": 2.33}, "ground_state": {"method": "r²SCAN+rVV10", "program": "dft", "energy_above_hull_meV_per_atom": 38, "magnetic_order": "ferromagnetic"}, "notes_on_the_results": {"notes": ["The parameters are for atoms at rest. Velocities are for the γ ray of 73 keV. The splitting has the sign of eQVzz, for the ground level's tabulated quadrupole moment Q of +751 mb (Stone, IAEA, INDC(NDS)-0833, 2021). A site's number counts its element's sites in the structure's order.", "At Ir1 the calculation gives a contact hyperfine field of +3.7 T, counted as positive along the crystal's net spin moment.", "At Ir2 the calculation gives a contact hyperfine field of +4.8 T, counted as positive along the crystal's net spin moment.", "By Löwdin's projections in the DFT code, Ir1's d orbitals hold 7.96 electrons, and dxy + dx²−y² − (dxz + dyz)/2 − dz² is −0.23, with z along the axis of Vzz; Ir2's d orbitals hold 7.96 electrons, and dxy + dx²−y² − (dxz + dyz)/2 − dz² is −0.23, with z along the axis of Vzz. These counts move charge from anions to cations, so they compare only between sites with like neighbours, and to about 0.03 electron. A positive imbalance makes Vzz more positive, but uneven p orbitals, which aren't counted, often outweigh it.", "The isomer shift is against Ir metal, from the density at the nucleus by a straight line that is fitted to the measured shifts of 7 sites. So few sites make the known error itself unsure, and five of them are complex ions, which we calculated in salts of our own choice.", "The remaining notes are on the crystal's structure and ground state.", "Another structure of this formula, one built by analogy with a form of BaPt, in space group P6_3/mmc too but with its atoms arranged differently, lies 17 meV per atom below the crystal."]}, "run_times": {"this_property": ["r²SCAN+rVV10 single point with electric field gradients (8 atoms, 1,805 k-points, spin-polarised): 2.4 min on 16 vCPUs (Intel Xeon).", "r²SCAN+rVV10 single point with electric field gradients on a coarser k-mesh as a check (8 atoms, 900 k-points, spin-polarised): 2.7 min on 4 vCPUs (Intel Xeon).", "r²SCAN+rVV10 single point (8 atoms, 484 k-points, spin-polarised): 44 s on 16 vCPUs (Intel Xeon).", "Together these used 61 vCPU-minutes."]}}